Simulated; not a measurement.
{"fragment": "Ni(CH2CHCH2)(CH2CHCH)", "formula": "NiC6H9", "face": "Ni(111)", "about": "Part of a network of reactions for the thermal atomic layer deposition of Ni on itself. The slab was cut from the crystal at rev-vdW-DF2's lattice (a = 3.497 Å), and is 6.1 Å thick, with its lowest 50% of atoms held. It's a magnet in rev-vdW-DF2, with up to 0.7 μB on an atom, and the learned potentials that proposed its structures take no spin. In rev-vdW-DF2's tests of this slab with Cl, CO and an adatom, a finer k-mesh than the energies' moved an energy of adsorption by up to 0.01 eV (0.8%), a wider cell (where the site was the same) by 0.007 eV (0.4%), and more held layers by 0.01 eV (0.6%), where the percentages are of those energies' mean size. r²SCAN+rVV10 makes the clean slab a stronger magnet than rev-vdW-DF2 does (0.81 μB an atom against 0.65), and can stand apart on it: counted from CH₄ and H₂, it puts a C atom 0.48 eV higher, against at most 0.13 on the pure metals without spin.", "method": "Plane-wave PAW DFT. rev-vdW-DF2 made the structures and vibrations, from starts that learned potentials proposed, and r²SCAN+rVV10, optB88-vdW and RPBE are single points on those structures. optB88-vdW is close kin to rev-vdW-DF2, so their agreement shows little, and RPBE has no dispersion, so it binds large fragments too weakly. A star marks what is adsorbed. Each fragment is alone in its cell on a clean face, where a film that grows is crowded and rough. Energies are electronic, with no zero-point energy unless they say so. The slab is Ni64, with its lowest 32 atoms held, in a cell of 0.85 nm² by 22.5 Å, with a dipole correction. Its k-mesh is 2×2 shifted for structures and 3×3 shifted for energies, which are extrapolated from a Gaussian smearing of 0.2 eV. Each energy had a search for lower electronic states. rev-vdW-DF2's also tested for a magnet, and the other methods have spin only where it found one. Free molecules and solids were relaxed in rev-vdW-DF2 too, in cells and meshes of their own, and each method has one cutoff for them and the slab. Atoms count as bonded within 1.22 times the sum of their covalent radii plus 0.1 Å, and hollows of different stacking aren't told apart. Wavenumbers are with the slab held still, so by the reduced mass the stretch of a bond to one of its atoms is too low, by up to about half where that atom is much the lighter.", "search": "The learned potential PET-MAD relaxed 112 starts, which were made by docking it at random sites. It then tried 96 changes to the lowest. Another learned potential relaxed 144 more starts. DFT relaxed 5 of the proposed structures.", "known_errors": ["Against 9 binding energies of H, O and small molecules on Ru, Rh and Ir, derived from measurements, the mean absolute error was 0.33 eV (29% of the mean size) in rev-vdW-DF2, 0.49 (43%) in r²SCAN+rVV10, 0.33 (29%) in optB88-vdW and 0.29 (25%) in RPBE. In rev-vdW-DF2, all of them were too strong. RPBE's error is mostly that of NH₃ and two alkanes, which it binds too weakly or not at all. In rev-vdW-DF2, 7 differences between them of over 0.2 eV (0.61 on average) were 25% off, and 100% had the right sign. So rev-vdW-DF2 missed our pass mark (0.2 eV and 25%, with differences under 50% off and 85% right in sign). Trends between faces are barely tested. No measured case had a halogen, a precursor or a large ligand, or was on Mo or a compound.", "In all 26 whole reactions that were checked against tabulated enthalpies (of metal halides, carbonyls and RuO₄), all four methods put the way from the gaseous precursor to the film too far uphill, by a mean 1.6 to 1.9 eV a molecule (47% to 57% of the mean size). Their spread doesn't show this error, and how it's shared among the steps is unknown.", "A random 75 early fragments were searched again, about three times as hard and from another seed. In rev-vdW-DF2 that found a state over 0.1 eV lower (3% of a mean formation energy) in 6 of them, by at most 0.8 eV. The larger ones among them had had about 50 to 65 starts on PET-MAD, where later ones have 112."], "first_starts_that_became_something_else_on_PET-MAD": {"Ni(CH2CHCH)* + CH2CHCH2*": 9, "Ni(CH2CHCH2)(CH2CHC)* + H*": 3, "Ni(CH2CHCH2)(CHCHCH)* + H*": 2, "Ni(CH2CHCH)2* + H*": 2}, "formation_energy_eV": {"reaction": "Ni(solid) + 6 CH4(g) → Ni(CH2CHCH2)(CH2CHCH)* + 7.5 H2(g)", "rev-vdW-DF2": 5.3, "r²SCAN+rVV10": 5.8, "optB88-vdW": 5.34, "RPBE": 7.5, "range": "2.20 eV, 37% of their mean size (0.50 eV without RPBE)", "signs": "agree"}, "in_rev-vdW-DF2": {"bonded": "Ni to 3 Ni; C to 2 Ni (×2); C to 1 Ni", "bonds_to_the_slab_Å": {"Ni1–Ni(s)": [2.33, 2.46, 2.57], "C10–Ni(s)": [2.0, 2.11], "C12–Ni(s)": [1.99], "C14–Ni(s)": [2.13, 2.17]}, "own_bonds_Å": {"Ni1–C2": 2.1, "Ni1–C5": 1.98, "C2–C5": 1.41, "Ni1–C7": 2.02, "C5–C7": 1.41, "Ni1–C10": 1.95, "C10–C12": 1.45, "C12–C14": 1.44}, "bader_charge_e": -0.39, "bader_charges_e": {"Ni1": 0.38, "C2": -0.15, "C5": -0.07, "C7": -0.12, "C10": -0.39, "C12": -0.09, "C14": -0.24}, "work_function_eV": {"clean": 5.33, "with_it": 4.15}, "d_band_centre_of_the_bonded_atoms_when_clean_eV": -1.46, "moment_of_the_cell_μB": {"clean": 41.45, "with_it": 40.3}, "largest_move_of_a_slab_atom_Å": 0.09, "wavenumbers_cm-1": "50 61 82 104 112 154 162 200 294 314 358 366 384 418 455 484 529 686 693 726 774 841 854 885 902 933 948 981 1003 1009 1134 1162 1197 1205 1318 1355 1374 1446 1476 2590 2593 2974 3008 3014 3017 3041 3099 3114", "poses_and_their_eV_above_it_on_the_structures_mesh": [["Ni to 3 Ni; C to 2 Ni (×2); C to 1 Ni", 0.0], ["Ni to 3 Ni; C to 2 Ni (×2); C to 1 Ni", 0.03], ["Ni to 3 Ni; C to 2 Ni (×2); H to 1 Ni (×2); C to 3 Ni; C to 1 Ni", 0.13], ["Ni to 4 Ni; C to 3 Ni; C to 1 Ni (×3); C to 2 Ni", 0.14], ["Ni to 3 Ni; C to 2 Ni (×2); H to 1 Ni; C to 1 Ni; C to 3 Ni", 0.23]], "structure_Å": "Ni1 0.00 0.00 1.99; C2 0.62 -1.81 2.86; H3 -0.33 -2.34 2.93; H4 1.47 -2.40 2.52; C5 0.86 -0.66 3.65; H6 1.89 -0.31 3.78; C7 -0.22 0.19 3.99; H8 -0.03 1.14 4.48; H9 -1.23 -0.23 4.13; C10 -0.71 1.78 1.62; H11 0.19 2.41 1.93; C12 -1.94 2.45 2.00; H13 -1.87 3.37 2.60; C14 -3.24 1.89 1.75; H15 -3.30 0.77 1.88; H16 -4.09 2.38 2.26; Ni(s) 0.27 -1.50 0.06; Ni(s) -0.95 0.66 -0.03; Ni(s) 1.53 0.63 0.02; Ni(s) 0.28 2.81 0.06; Ni(s) -2.24 2.84 0.08; Ni(s) -3.48 0.64 0.04"}, "run_times": ["a search for a fragment's poses with the learned potential PET-MAD (80 atoms): 908 s on 16 vCPUs (AMD EPYC).", "relaxations with a learned potential, and not DFT (80 atoms): 41 s on one shared H100.", "rev-vdW-DF2 relaxation of a slab, 6 runs (64 to 80 atoms): 78 to 871 s each on 16 vCPUs (AMD EPYC, Intel Xeon).", "rev-vdW-DF2 single point on a slab, with a search for lower electronic states, 3 runs (64 to 80 atoms): 145 to 474 s each on 16 vCPUs (AMD EPYC, Intel Xeon).", "r²SCAN+rVV10 single point on a slab, with a search for lower electronic states, 2 runs (64 to 80 atoms): 550 to 1,480 s each on 16 vCPUs (Intel Xeon).", "optB88-vdW single point on a slab, with a search for lower electronic states, 2 runs (64 to 80 atoms): 158 to 192 s each on 16 vCPUs (AMD EPYC, Intel Xeon).", "RPBE single point on a slab, with a search for lower electronic states, 2 runs (64 to 80 atoms): 281 to 316 s each on 16 vCPUs (AMD EPYC, Intel Xeon).", "rev-vdW-DF2 force constants of an adsorbate by finite differences in the DFT code, 3 runs (80 atoms): 691 to 1,034 s each on 16 vCPUs (AMD EPYC)."]}